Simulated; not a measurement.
{"formula": "Gd3ScO6", "space_group": "R-3", "property": "surface energy and band edges", "of": {"face": "(2 1 -3 4)", "termination": "GdO, with GdO at 0.11 Å and O at 0.24 Å beneath it as cut"}, "method": {"name": "r²SCAN on a slab, with HSE06 for the band edges that are marked so", "program": "dft", "known_error": "Magnets with a gap are untested, and on ten faces of other crystals ionisation energies were on average 0.8 eV too low in r²SCAN and 0.4 eV off in HSE06, and up to 1.7 and 1.1 too low."}, "notes": ["The slab was started in the crystal's magnetic order, and no other was tried at the face.", "The band edges are the crystal's own, and leave out the face's states in the gap.", "The moments are sizes, for each element's outermost atoms, however deep those lie. Each is within a sphere whose radius is about 0.4 of its atom's shortest bond, so a change in that bond at the face changes the value by that alone.", "The cut breaks 11.3 Gd–O (2.26 to 2.37 Å) and 2.8 Sc–O (2.11 to 2.15 Å) bonds per nm², for the two new faces together.", "The slab's atoms weren't shaken in DFT, so any distortion that orders the orbitals at the face may have been missed. In our tests with a U on six faces whose ions have a choice of orbitals, shaking lowered two surface energies, by 12 and 23%.", "The slab is bare and stoichiometric. A learned potential (PET-OMat, with Tb for Gd) chose its cut and starting positions, from which r²SCAN relaxed it, with its middle held. A reconstruction may have been missed.", "The remaining notes are on the crystal's structure and ground state.", "The gap in r²SCAN is typically 20 to 30% too narrow, by our tests.", "r²SCAN can choose the wrong magnetic order, or give one to a crystal that really has none."], "structure": {"cell": {"a": 9.583, "c": 11.069}, "sites": [["Gd", "18f", 0.0408, 0.2669, 0.2057], ["Sc", "3a", 0, 0, 0], ["Sc", "3b", 0, 0, 0.5], ["O", "18f", 0.0277, 0.1845, 0.8814], ["O", "18f", 0.0281, 0.2074, 0.404]], "relaxed_in": "r²SCAN", "starting_structure": "a guess, made by putting other elements into another crystal's structure, and relaxing or resizing it with learned potentials", "slab": {"atoms": 160, "thickness_A": 16.6, "surface_cell": {"a": 6.65, "b": 21.27, "gamma": 88.6}}}, "values": {"surface_energy_J_per_m2": 1.26, "ionisation_energy_eV": 5.24, "electron_affinity_eV": 0.64, "ionisation_energy_hse06_eV": 5.97, "electron_affinity_hse06_eV": 0.1, "gap_at_face_eV": 2.86, "filled_surface_states_above_valence_top_eV": 0.64, "empty_surface_states_below_conduction_bottom_eV": 1.1, "tensile_surface_stress_averaged_over_directions_N_per_m": 0.2, "outer_atoms_move_out_from_slab_middle_A": {"Gd": -0.22, "O": -0.07}, "moment_within_spheres_of_topmost_atoms_μB": {"Gd": 6.76}, "their_moment_within_spheres_in_the_crystal_μB": {"Gd": 6.84}}, "ground_state": {"method": "r²SCAN", "program": "dft", "energy_above_hull_meV_per_atom": 0, "magnetic_order": "antiferromagnetic"}, "run_times": {"this_property": ["The learned potential PET-OMat, first guess at the structure, which DFT may not use (20 atoms): 15 s on 4 vCPUs (AMD EPYC).", "The learned potential PET-OMat, screening and relaxations of candidate slabs, 6 runs: from 17 s (at most 96 atoms) to 3.4 min (at most 96 atoms, 12 faces) on 16 vCPUs, summing to 13 min.", "r²SCAN relaxation in a fixed cell, 6 runs (spin-polarised, cell with vacuum): from 2.1 min (60 atoms, 6 k-points, 7 steps) to 9.5 min (160 atoms, 3 k-points, 7 steps) on 16 vCPUs (AMD EPYC), summing to 32 min.", "r²SCAN single point, 17 runs (spin-polarised): from 13 s (20 atoms, 4×4×4 k-mesh) to 10 min (100 atoms, 12 k-points, cell with vacuum) on 16 vCPUs (AMD EPYC), summing to 61 min.", "r²SCAN single point (20 atoms, 48 k-points, spin-polarised): 61 s on 4 vCPUs (AMD EPYC).", "r²SCAN single point, 2 runs (spin-polarised, cell with vacuum): 9.1 min (60 atoms, 81 k-points) and 48 min (100 atoms, 54 k-points) on 32 vCPUs.", "r²SCAN single point with band energies, 3 runs (spin-polarised, cell with vacuum): from 8.7 min (100 atoms, 12 k-points, bands at 17 k-points) to 12 min (160 atoms, 4 k-points, bands at 11 k-points) on 16 vCPUs (AMD EPYC), summing to 33 min.", "r²SCAN single point with band energies, 2 runs (20 atoms, bands at 1 k-point, spin-polarised): 21 s (3×3×3 k-mesh) and 25 s (32 k-points) on 4 vCPUs (AMD EPYC).", "HSE06 single point with band energies (20 atoms, 3×3×3 k-mesh, bands at 3 k-points, spin-polarised): 71 s on 16 vCPUs (AMD EPYC).", "HSE06 single point, 3 runs (spin-polarised, cell with vacuum): from 60 min (60 atoms, 4 k-points) to 4.1 h (80 atoms, 4 k-points) on 32 vCPUs, summing to 8.4 h.", "Together these used 338 vCPU-hours.", "These runs were for 5 cuts of its faces together."]}}